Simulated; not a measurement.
{"formula": "Pd4Ag3Au2", "space_group": "C2/m", "property": "plasma frequency and Fermi velocity", "method": {"name": "r²SCAN", "program": "The DFT code and BoltzTraP2 26.3.1", "known_error": "In our tests on 28 metals, its plasma frequencies missed the measured ones by 13% in the median and were mostly too high, most of all in the magnets Fe and FeSn, at 1.7 and 2.6 times the measured."}, "notes": ["BoltzTraP2 interpolated the bands from 3416 irreducible k-points. The sums over the Fermi surface are at 300 K, without spin–orbit coupling. The plasma frequency is Drude's, unscreened. All electrons are taken to have one mean free path λ, which isn't calculated. Correlations that make electrons heavier are left out."], "values": {"plasma_frequency_eV": 5.17, "rms_fermi_velocity_1e5_m_per_s": 7.33, "resistivity_times_mean_free_path_1e-16_ohm_m2": 14.1, "lowest_plasma_frequency_eV": 4.81, "highest_plasma_frequency_eV": 5.43, "resistivity_times_mean_free_path_along_best_axis_1e-16_ohm_m2": 12.7, "resistivity_times_mean_free_path_along_worst_axis_1e-16_ohm_m2": 16.4}, "structure": {"cell": {"a": 12.12, "b": 4.041, "c": 6.289, "beta": 108.77}, "sites": [["Pd", "4i", 0.2235, 0, 0.3365], ["Pd", "4i", 0.4428, 0, 0.6649], ["Ag", "2a", 0, 0, 0], ["Ag", "4i", 0.1109, 0, 0.6605], ["Au", "4i", 0.3346, 0, 0.9988]], "relaxed_in": "r²SCAN", "starting_structure": "a calculated one from the Alexandria database"}, "ground_state": {"method": "r²SCAN", "program": "dft", "energy_above_hull_meV_per_atom": 12, "magnetic_order": "none"}, "notes_on_the_results": {"notes": ["The plasma frequency is 5.43 eV at 15° from [10−1], 5.25 along b and 4.81 at 22° from [101], with a root mean square of 5.17. On their own k-mesh, these sums have 0.31 states per eV and atom at the Fermi level.", "The resistivity times λ is 12.7 × 10⁻¹⁶ Ω m² at 8° from [10−1], 13.9 along b and 16.4 at 29° from [101], with a harmonic mean of 14.1.", "The remaining notes are on the crystal's structure and ground state.", "Another structure of this formula, one from Alexandria in space group C2/m too but with its atoms arranged differently, lies 11 meV per atom below the crystal."]}, "run_times": {"this_property": ["r²SCAN single point with band energies, 11 runs (9 atoms, 360 k-points): from 11 s (bands at 854 k-points) to 42 s (bands at 320 k-points) on 16 vCPUs, summing to 3.7 min.", "BoltzTraP2, band interpolation and Boltzmann transport, 3 runs (9 atoms, 6 bands): from 12 s (153 irreducible k-points) to 17 s (1,171 irreducible k-points) on 4 vCPUs (Intel Xeon), summing to 43 s.", "BoltzTraP2, band interpolation and Boltzmann transport (9 atoms, 6 bands, 3,416 irreducible k-points): 35 s on 32 vCPUs (Intel Xeon).", "Together these used 80 vCPU-minutes."]}}